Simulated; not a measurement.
{"title": "A matched pair for the selective deposition of Ru: Ru(tmm)(CO)₃, with EtOH as the inhibitor, on Cu(111) and on SiOCH", "precursor": "Ru(tmm)(CO)₃ [tricarbonyl(trimethylenemethane)ruthenium]", "inhibitor": "EtOH [ethanol]", "co-reactant": "H₂ [hydrogen]", "series": ["Selective deposition: each precursor, after EtOH [ethanol], on two surfaces. The first is bare Cu(111), and the second is methylated amorphous SiO₂ (a model of SiOCH), with 2.8 Si–CH₃ and 1.4 OH per nm²", "Selective deposition: Ru(tmm)(CO)₃ [tricarbonyl(trimethylenemethane)ruthenium], after each inhibitor, on two surfaces. The first is bare Cu(111), and the second is methylated amorphous SiO₂ (a model of SiOCH), with 2.8 Si–CH₃ and 1.4 OH per nm²"], "method": "Plane-wave PAW DFT, on periodic slabs. Learned potentials quenched any glass and proposed the poses and paths, and r²SCAN+rVV10 refined the lowest, so it gives the structures, bond lengths and charges. The other functionals' energies are single points on those structures, with hybrids only where the slab has a gap. A lower pose or path may exist, and only a few sorts of first reaction were searched. On a layer those were up to three sorts at what is left of the surface, and one attack on the inhibitor.", "known_errors": "Such calculations failed our test of whether they predict a measured selectivity. A kinetic rule, which we fixed beforehand, turned their energies into a call of growth on one surface, on the other, or with no selectivity. It was right for 22 of 50 published cases (44%), where always saying “no selectivity” is right for 25. Of the 25 selective cases it got 6 and had 3 backwards, and it called 9 of the other 25 selective. Where all the functionals agreed it was right for 19 of 38. On 24 further cases it got 11, as does that same guess. This tests the slabs, the energies and that rule together, and says nothing of any one energy's accuracy. The simpler comparisons of rates that are given here weren't tested themselves, and neither they nor the methods' agreement should be read as a forecast of whether or where a film grows. Each surface is one small, ideal patch, which is taken to stay as it is. A rate is that of the most reactive site that was found, however scarce, so a face with few such sites can seem as reactive as one with many. Steps, grain boundaries, dirt, later reactions, the precursor's decomposition in the gas and the growth of nuclei are left out, so a ratio of first steps' rates isn't a film's selectivity. This method's transition states missed our check against measurements: r²SCAN+rVV10 put 18 of 19, mostly of small molecules on silicon and metals, lower against the gas than experiments do, and was off by 0.38 eV on average (76% of their mean size, or 3.7 decades in a rate at 250 °C), and rev-vdW-DF2 by 0.30 eV (59%). A second check judged r²SCAN+rVV10's mean errors by pass marks that we fixed beforehand. Its measurements are mostly of small molecules, and its desorptions mostly of weakly bound ones, near 200 K. The 55 free-energy barriers to desorption from metals were 22% off, mostly too high, which passes, but is no better than guessing one value for all (rev-vdW-DF2 was 30% off, mostly too low, and misses). Without Au and Ag r²SCAN+rVV10's error is 32%, which would miss. The 31 on bare oxides and graphite were 18% off, which passes (rev-vdW-DF2 was 29% off, and misses). The 20 prefactors of desorption were 1.5 decades off, mostly too high, which only just passes, but is no better than guessing one value for all. The 16 free-energy barriers to a first reaction on metals were 26% off, mostly too low, which misses (rev-vdW-DF2 was 26% off, mostly too low, and misses). The 14 free-energy barriers to a layer's decomposition on metals were 51% off, mostly too high, which misses, and is no better than guessing one value for all (rev-vdW-DF2 was 50% off, and misses). The worst was four times too high, in a perfect layer that left its fragments no free site, and 3 more layers gave no value. The 10 chances that a precursor reacts at a collision were 4.2 decades off, too high in 8, which misses, and is no better than guessing one value for all (rev-vdW-DF2 was 4.0 decades off, too high in 8, and misses). About half of those references are our estimates from the dose that saturates a face, whereas the calculation is for its best site. The 12 chances that H₂ or CH₄ reacts at a collision with a metal were 1.6 decades off, too high in 12, which passes (rev-vdW-DF2 was 1.0 decades off, too high in 10, and passes). The 43 full layers' densities were 27% off, which misses. On metals the outcome was right for 42 of 43 molecules that react on heating, and 18 of 27 that leave whole, which misses. Another 5 of its slowest cases hadn't ended. No rate was checked for a precursor of Mo, Ru or Hf, on a native oxide, or for any precursor on a layer. The SiOCH slab may not be in its lowest form. ", "definitions": "Energies are electronic ones, in eV, with no zero-point term. A binding energy, a top and a reaction energy count from the surface and the molecule apart, and are negative where they lie lower. A reaction's top is its highest saddle, or what stands in for one, and its products may lie higher still. Its barrier is that top above the whole molecule's bound state, as it's given. No barrier was searched between that state and the gas or a path's start, so the desorption barrier is taken as the binding's size. A reaction's values are those of the site where its path was followed, and its product may lie lower at another. A table of the fastest reaction's rates takes each method's own fastest at each temperature. But on a layer each reaction's way in from the gas was followed too, and gives the top where it's the harder step. A layer's loss counts from the intact layer, with any co-reactant apart. It's that of one of the better-held molecules, so a weaker one may go sooner, and the last ones later. A method that has no value for it is given r²SCAN+rVV10's in the fates. Those and the uptakes are a freshly dosed layer's, before any co-reactant. A star marks what is bound to the surface, and ·H a molecule or ligand that has taken up a hydrogen.", "rates": {"about": "Rates are by transition-state theory, from each named method's energies on r²SCAN+rVV10's structures, with a value for each temperature. The spread is the range of the methods' logarithms. rev-vdW-DF2 and optB88-vdW are close kin, so their agreement shows little. Gases are ideal, with their translation, rigid rotation, symmetry number and spin. Calculated vibrations are r²SCAN+rVV10's harmonic ones, of the whole molecule and of the surface's light atoms that it engages. A small imaginary one counts as real, and any under 50 cm⁻¹ is raised to that. Estimated vibrations come from a rule of ours, which turns a gas's rigid motions into soft vibrations and is fitted to calculated ones, so their prefactors are only typical ones. On 919 calculated states, most of them outside that fit, it misses the free energy's thermal part by 12% on average (about 13-fold in a rate at 280 °C), and by far more with bulky ligands, so it's shifted to match a like calculated state where there is one. For a bulky precursor that is bonded or reacting on an insulator's layer, that shift instead comes from fits of ours to how tightly its structure is held, made on about 4,000 calculated states. With each face left out in turn, they miss those states' thermal part by 5% on average (about threefold in a rate at 250 °C). They're less sure in the most crowded states, and at a top that is no saddle. On a conductor's layer the same fits are used, and are less sure, since they were made on insulators. They're corrected there by half of their mean miss on the clean face, for that precursor or else for others. Every site is taken to cover 0.2 nm², to match the calculated one, to ignore its neighbours and to trap each molecule that strikes it while it's empty. Desorption follows from that by detailed balance. “At once” marks a constant over kT/h, about 10¹³ s⁻¹, where this theory fails and no spread is given. A reaction's rate is how fast an unreacted site is converted for good, if that were its only reaction. A product can fall back until its by-product leaves, or until a further step uses it up, which is assumed to take a second. Only the time that a site spends unreacted is counted, unless a reaction's note says otherwise, so a rate can exceed that step's. A layer's group that leaves as a molecule counts as lost only once it's in the gas. An H atom that splits off an arriving molecule on a metal is assumed not to return. The rate includes the wait for a molecule, so it can't exceed the collisions, and methods that all reach that limit may still differ on the barrier. Tunnelling, other conformers and a weakly bound molecule's free gliding are left out, so the spread isn't the whole error. These are single steps on an ideal face, and not rates of growth.", "celsius": [150, 250, 350], "pressures_Pa": {"precursor": 10, "inhibitor": 100, "co-reactant": 100}}, "surfaces": {"Cu(111)": {"is": "bare Cu(111)", "work_function_eV": {"r²SCAN+rVV10": 4.93}}, "SiOCH": {"is": "methylated amorphous SiO₂ (a model of SiOCH), with 2.8 Si–CH₃ and 1.4 OH per nm²", "note": "This is one patch of 1.5 nm² of one glass, whose sites differ from each other and from other patches'. It has strained small rings, and hollows about 5 Å deep. Its methyls are all on top, where a real low-k film also has them inside, and often pores.", "slab's_band_edges_from_the_vacuum_eV": {"r²SCAN+rVV10": {"highest_filled": -7.73, "lowest_empty": -1.43}, "HSE06-D3(BJ)": {"highest_filled": -8.57, "lowest_empty": -1.24}}}}, "precursor_on_the_clean_surfaces": {"Cu(111)": {"cell": "0.88 nm², 64 atoms before the gas, 4×4 k-points and 540 eV", "doubts": ["Some of these results are doubtful; see the notes after them."], "whole_molecule": {"held_by": "3 bonds between its C and the face's Cu and 3 bonds between its Ru and the face's Cu", "shortest_distances_Å": {"its C to the face's Cu": 1.97, "its Ru to the face's Cu": 2.8}, "its_most_stretched_bond": "Ru–C, by 7%", "bader_charge_of_the_bound_molecule_e": -0.49, "binding_energy_eV": {"r²SCAN+rVV10": -0.74, "rev-vdW-DF2": -0.19, "optB88-vdW": -0.2, "spread": "0.55 eV (74%)"}, "vibrations": "calculated", "desorption": {"log10_prefactor_per_second_at_250_C": 18.4, "log10_rate_constant_per_second": {"r²SCAN+rVV10": [10.4, 11.9, 12.9], "rev-vdW-DF2": ["at once", "at once", "at once"], "optB88-vdW": ["at once", "at once", "at once"]}}}, "fastest_reaction_by_r²SCAN+rVV10_at_250_C": {"equation": "Ru(tmm)(CO)₃ → Ru(tmm)(CO)₂* + CO*", "doubts": ["Its top is the highest structure on the lowest way through all that DFT's search calculated, and may be no true saddle.", "Some of these results are doubtful; see the notes after them."], "sort": "scission of its Ru–CO bond", "lengths_at_its_top_Å": {"Ru–C, parting": 2.1}, "bader_charge_of_the_gas's_atoms_at_its_end_e": -0.65, "reaction_energy_eV": {"r²SCAN+rVV10": -1.67, "rev-vdW-DF2": -1.08, "optB88-vdW": -1.12, "spread": "0.59 eV (35%)"}, "vibrations": "calculated", "log10_prefactor_per_second_at_250_C": 13.4, "notes_on_the_results": {"doubts": ["An approximate top stands in for its transition state, so its rate is rough. By r²SCAN+rVV10 at 250 °C its product mostly falls back, so its rate rests on the assumed further step, and would be higher if that is quicker, as when its parts move apart on the metal or one of them desorbs."]}}, "other_reactions": [{"equation": "Ru(tmm)(CO)₃ → Ru(CO)₃* + tmm*", "doubts": ["Some of these results are doubtful; see the notes after them."], "r²SCAN+rVV10": {"reaction_energy_eV": -1.66}, "notes_on_the_results": {"doubts": ["At 250 °C its product mostly falls back.", "One of its bonds parts where no saddle was located, so its saddle is that of another stage.", "Its saddle is very loose, or another motion's.", "On its path the molecule comes near its periodic image, so the values include that contact."]}}, {"equation": "Ru(tmm)(CO)₃ → C₇H₅O₃Ru* + H*, by C–H scission", "r²SCAN+rVV10": {"reaction_energy_eV": -0.54}}], "notes_on_the_results": {"doubts": ["The lowest pose, at -1.38 eV in r²SCAN+rVV10, has one of the molecule's own bonds open. It isn't taken as the bound molecule, as a reaction's path opens such a bond on its way. That can be easy, and a molecule that settles in that pose is held more firmly, and may face higher barriers, than is given."]}}, "SiOCH": {"cell": "1.45 nm², 109 atoms before the gas, 1×1 k-points and 540 eV", "whole_molecule": {"held_by": "1 hydrogen bond between its O and the face's H", "shortest_distances_Å": {"its O to the face's H": 2.1}, "bader_charge_of_the_bound_molecule_e": 0.0, "binding_energy_eV": {"r²SCAN+rVV10": -0.62, "rev-vdW-DF2": -0.55, "optB88-vdW": -0.78, "HSE06-D3(BJ)": -0.7, "ωB97M-V": -0.64, "spread": "0.23 eV (37%)"}, "vibrations": "calculated", "desorption": {"log10_prefactor_per_second_at_250_C": 17.4, "log10_rate_constant_per_second": {"r²SCAN+rVV10": [11.4, 12.6, "at once"], "rev-vdW-DF2": [12.3, "at once", "at once"], "optB88-vdW": [9.5, 11.0, 12.0], "HSE06-D3(BJ)": [10.5, 11.8, 12.7], "ωB97M-V": [11.2, 12.4, "at once"], "spread": [2.8, null, null]}}}, "fastest_reaction_by_r²SCAN+rVV10_at_250_C": {"equation": "O–H* + Ru(tmm)(CO)₃ → O–Ru(CO)₃(tmm·H)*", "doubts": ["Some of these results are doubtful; see the notes after them."], "sort": "addition of the face's O–H to its tmm ligand and its Ru", "lengths_at_its_top_Å": {"O–H, parting": 0.99, "H–C, forming": 1.87, "Ru–O, forming": 2.7}, "bader_charge_of_the_gas's_atoms_at_its_end_e": 0.73, "reaction_energy_eV": {"r²SCAN+rVV10": -0.94, "rev-vdW-DF2": -0.77, "optB88-vdW": -1.09, "HSE06-D3(BJ)": -0.95, "ωB97M-V": -1.05, "spread": "0.32 eV (34%)"}, "vibrations": "calculated", "log10_prefactor_per_second_at_250_C": 13.0, "notes_on_the_results": {"doubts": ["By r²SCAN+rVV10 at 250 °C its product mostly falls back, so its rate rests on the assumed further step, and would be higher if that is quicker.", "Its saddle is very loose, or another motion's.", "Its reaction energy is that of a lower form of the product, to which no way was calculated."]}}, "other_reactions": [{"equation": "Ru(tmm)(CO)₃ → Ru(tmm)(CO)₂* + CO", "r²SCAN+rVV10": {"reaction_energy_with_the_by_product_in_the_gas_eV": 1.17}}]}}, "inhibitor_on_the_clean_surfaces": {"Cu(111)": {"cell": "0.88 nm², 64 atoms before the gas, 4×4 k-points and 540 eV", "whole_molecule": {"held_by": "1 bond between its O and the face's Cu", "shortest_distances_Å": {"its O to the face's Cu": 2.19}, "bader_charge_of_the_bound_molecule_e": 0.0, "binding_energy_eV": {"r²SCAN+rVV10": -0.65, "rev-vdW-DF2": -0.46, "optB88-vdW": -0.53, "spread": "0.19 eV (29%)"}, "vibrations": "calculated", "desorption": {"log10_prefactor_per_second_at_250_C": 15.9, "log10_rate_constant_per_second": {"r²SCAN+rVV10": [9.3, 10.6, 11.4], "rev-vdW-DF2": [11.5, 12.3, 12.9], "optB88-vdW": [10.6, 11.7, 12.3], "spread": [2.2, 1.7, 1.5]}}}, "fastest_reaction_by_r²SCAN+rVV10_at_250_C": {"equation": "EtOH → OEt* + H*, by O–H scission", "doubts": ["Some of these results are doubtful; see the notes after them."], "sort": "scission of its O–H bond", "lengths_at_its_top_Å": {"O–H, parting": 1.39}, "bader_charge_of_the_gas's_atoms_at_its_end_e": -0.89, "vibrations": "calculated", "log10_prefactor_per_second_at_250_C": 12.9, "notes_on_the_results": {"doubts": ["By r²SCAN+rVV10 at 250 °C its H could return within a second, so its rate holds only if that H is carried off.", "Its reaction energy is that of a lower form of the product, to which no way was calculated."]}}, "other_reactions": [{"equation": "EtOH → C₂H₅O* + H*, by C–H scission", "doubts": ["Some of these results are doubtful; see the notes after them."], "notes_on_the_results": {"doubts": ["Its reaction energy is that of a lower form of the product, to which no way was calculated."]}}]}, "SiOCH": {"cell": "1.45 nm², 109 atoms before the gas, 1×1 k-points and 540 eV", "whole_molecule": {"held_by": "1 hydrogen bond between its O and the face's H and 1 hydrogen bond between its H and the face's O", "shortest_distances_Å": {"its O to the face's H": 1.7, "its H to the face's O": 2.17}, "bader_charge_of_the_bound_molecule_e": 0.03, "binding_energy_eV": {"r²SCAN+rVV10": -0.77, "rev-vdW-DF2": -0.73, "optB88-vdW": -0.86, "HSE06-D3(BJ)": -0.78, "ωB97M-V": -0.77, "spread": "0.13 eV (17%)"}, "vibrations": "calculated", "desorption": {"log10_prefactor_per_second_at_250_C": 16.5, "log10_rate_constant_per_second": {"r²SCAN+rVV10": [8.6, 10.2, 11.2], "rev-vdW-DF2": [9.2, 10.6, 11.5], "optB88-vdW": [7.6, 9.3, 10.4], "HSE06-D3(BJ)": [8.6, 10.1, 11.1], "ωB97M-V": [8.6, 10.2, 11.2], "spread": [1.6, 1.3, 1.1]}}}, "fastest_reaction_by_r²SCAN+rVV10_at_250_C": {"equation": "OH* + EtOH → OEt* + H₂O", "sort": "condensation of its O–H with the face's O–H group", "lengths_at_its_top_Å": {"O–H, parting": 1.13, "Si–O, parting": 1.86, "H–O, forming": 1.32, "Si–O, forming": 1.79}, "reaction_energy_with_the_by_product_in_the_gas_eV": {"r²SCAN+rVV10": -0.18, "rev-vdW-DF2": -0.18, "optB88-vdW": -0.26, "HSE06-D3(BJ)": -0.2, "ωB97M-V": -0.22, "spread": "0.08 eV (44%)"}, "desorption_barrier_of_the_by_product_eV": {"r²SCAN+rVV10": 0.34, "rev-vdW-DF2": 0.3, "optB88-vdW": 0.35, "HSE06-D3(BJ)": 0.31, "ωB97M-V": 0.31, "spread": "0.05 eV (15%)"}, "vibrations": "calculated and estimated", "log10_prefactor_per_second_at_250_C": 11.6}, "other_reactions": [{"equation": "EtOH → OEt* + H*, by O–H scission, opening one of the face's Si–O bonds", "notes_on_the_results": {"doubts": ["At 250 °C its product mostly falls back."]}}]}}, "inhibitor_layers": {"Cu(111)": {"form": "a layer of C₂H₅O from EtOH, held by O–Cu bonds (EtOH → C₂H₅O* + ½ H₂)", "molecules_in_the_cell": 7, "molecules_per_nm2": 4.7, "height_Å": 4.3, "bonds_to_the_face": {"O–Cu": {"for_each_molecule": 3.0, "mean_Å": 2.03}}, "share_of_the_face_hidden_from_above": 0.85, "widest_opening_from_above_Å": 1.5, "widest_opening_with_one_missing_Å": 2.9, "energy_of_adding_the_first_eV": {"r²SCAN+rVV10": -0.61, "rev-vdW-DF2": -0.32, "optB88-vdW": -0.41, "spread": "0.29 eV (48%)"}, "loss_by_heat": {"equation": "C₂H₅O* → C₂H₄O + H*", "reaction_energy_with_the_by_product_in_the_gas_eV": {"r²SCAN+rVV10": 1.18, "rev-vdW-DF2": 0.93, "optB88-vdW": 1.08, "spread": "0.25 eV (21%)"}, "vibrations": "calculated", "log10_rate_per_molecule_per_second": {"r²SCAN+rVV10": [2.8, 4.9, 6.3], "rev-vdW-DF2": [3.7, 5.6, 6.9], "optB88-vdW": [3.3, 5.3, 6.6], "spread": [0.9, 0.7, 0.6]}}, "loss_by_H₂": {"equation": "C₂H₅O* + H₂ → EtOH + H*", "reaction_energy_with_the_by_product_in_the_gas_eV": {"r²SCAN+rVV10": 0.17, "rev-vdW-DF2": 0.05, "optB88-vdW": 0.25, "spread": "0.20 eV (118%)"}, "vibrations": "calculated", "log10_rate_per_molecule_per_second": {"r²SCAN+rVV10": [-1.4, -0.4, 0.3], "rev-vdW-DF2": [-1.9, -0.8, -0.1], "optB88-vdW": [-2.5, -1.3, -0.5], "spread": [1.1, 0.9, 0.8]}}}, "SiOCH": {"doubts": ["Some of these results are doubtful; see the notes after them."], "height_Å": 2.4, "bonds_to_the_face": {"O–Si": {"for_each_molecule": 1.0, "mean_Å": 1.63}}, "hydrogen_bonds": {"the face's O–H to its O": {"for_each_molecule": 0.4, "mean_Å": 1.77}}, "share_of_the_face_hidden_from_above": 0.6, "widest_opening_from_above_Å": 4.0, "widest_opening_with_one_missing_Å": 4.1, "face's_protons_left_in_the_cell": {"O–H": 7}, "energy_of_adding_the_first_eV": {"r²SCAN+rVV10": -1.29, "rev-vdW-DF2": -1.25, "optB88-vdW": -1.39, "HSE06-D3(BJ)": -1.29, "ωB97M-V": -1.29, "spread": "0.14 eV (11%)"}, "notes_on_the_results": {"doubts": ["By r²SCAN+rVV10 this form wouldn't be taken up in 100 s at 100 Pa and then stay for a second, between 100 and 300 °C, so the layer may not form.", "Its first molecule's energy is -1.29 eV in r²SCAN+rVV10, where the separate calculation of its reactions on the clean face gave -0.85, at another site or in another pose or cell."]}}}, "precursor_on_a_full_layer": {"Cu(111)": {"note": "These take the layer as given, though r²SCAN+rVV10 doesn't show it to stay at 150 or 250 or 350 °C.", "not_searched": ["No attack on the inhibitor was searched, since none of the usual sorts suits it and this precursor.", "The clean face's reaction Ru(tmm)(CO)₃ → C₇H₅O₃Ru* + H*, by C–H scission wasn't searched here.", "The products of scission of its Ru–tmm bond didn't keep their bonds as DFT relaxed them."], "whole_molecule": {"held_by": "no bond or hydrogen bond, going by distances", "shortest_distances_Å": {"its O to an inhibitor's H": 2.59}, "height_of_its_Ru_above_the_undisturbed_layer's_highest_heavy_atom_Å": 3.5, "bader_charge_of_the_bound_molecule_e": -0.02, "binding_energy_eV": {"r²SCAN+rVV10": -0.39, "rev-vdW-DF2": -0.3, "optB88-vdW": -0.49, "spread": "0.19 eV (49%)"}, "vibrations": "estimated", "desorption": {"log10_rate_constant_per_second": {"r²SCAN+rVV10": ["at once", "at once", "at once"], "rev-vdW-DF2": ["at once", "at once", "at once"], "optB88-vdW": ["at once", "at once", "at once"]}}}, "fastest_reaction_by_r²SCAN+rVV10_at_250_C": {"equation": "Ru(tmm)(CO)₃ → Ru(tmm)(CO)₂* + CO*", "doubts": ["Some of these results are doubtful; see the notes after them."], "sort": "scission of its Ru–CO bond", "lengths_at_its_top_Å": {"Ru–C, parting": 2.45}, "reaction_energy_eV": {"r²SCAN+rVV10": 0.19, "rev-vdW-DF2": 0.76, "optB88-vdW": 0.55, "spread": "0.57 eV (300%)"}, "vibrations": "estimated", "log10_prefactor_per_second_at_250_C": 11.1, "notes_on_the_results": {"doubts": ["By r²SCAN+rVV10 at 250 °C its product mostly falls back, so its rate rests on the assumed further step, and would be higher if that is quicker.", "The search moved inhibitors by up to 2.7 Å across the face, and the energies include that. No barrier to those moves was calculated, so the layer may block more than this shows."]}}}, "SiOCH": "It wasn't calculated, since this layer isn't shown to stay at any of these temperatures, by any of the methods."}, "precursor_on_a_layer_with_one_molecule_missing": {"Cu(111)": {"note": "These take the layer as given, though r²SCAN+rVV10 doesn't show it to stay at 150 or 250 or 350 °C.", "doubts": ["Some of these results are doubtful; see the notes after them."], "not_searched": ["No attack on the inhibitor was searched, since none of the usual sorts suits it and this precursor.", "The clean face's reaction Ru(tmm)(CO)₃ → C₇H₅O₃Ru* + H*, by C–H scission wasn't searched here.", "The products of scission of its Ru–tmm bond didn't keep their bonds as DFT relaxed them."], "whole_molecule": {"held_by": "no bond or hydrogen bond, going by distances", "shortest_distances_Å": {"its H to the face's Cu": 2.72}, "height_of_its_Ru_above_the_undisturbed_layer's_highest_heavy_atom_Å": 1.6, "bader_charge_of_the_bound_molecule_e": -0.07, "binding_energy_eV": {"r²SCAN+rVV10": -0.61, "rev-vdW-DF2": -0.46, "optB88-vdW": -0.76, "spread": "0.30 eV (49%)"}, "vibrations": "estimated", "desorption": {"log10_prefactor_per_second_at_250_C": 17.6, "log10_rate_constant_per_second": {"r²SCAN+rVV10": [11.7, 12.8, "at once"], "rev-vdW-DF2": ["at once", "at once", "at once"], "optB88-vdW": [9.9, 11.4, 12.3]}}}, "notes_on_the_results": {"doubts": ["The search moved inhibitors by up to 2.6 Å across the face, and the energies include that. No barrier to those moves was calculated, so the layer may block more than this shows."]}}, "SiOCH": "It wasn't calculated, since this layer isn't shown to stay at any of these temperatures, by any of the methods."}, "comparison": {"about": "These are calculated steps on ideal slabs, and no forecast of whether or where a film grows, even where the methods agree. A rule that we built on such steps called 22 of 50 published cases of selective deposition rightly (44%), where always saying “no selectivity” gets 25. What follows comes from the same states as the rates above. The precursor's uptake is how often an empty site gains it for at least a second. Where the bound molecule stays that long, every collision is assumed to count, less any that a calculated saddle before that state turns back. Otherwise it's the collisions times the chance of its likeliest reaction that leaves its central atom there. It has a range where a product can fall back or carry that atom off, or where the whole molecule, if it ignored its neighbours, would fill most sites but leaves within a second, as the further step that uses that state up takes a second or no time. Where r²SCAN+rVV10 has a by-product leave within that second, its calculated exit is the further step, and gives no range. By our own criterion the inhibitor stays where a lone molecule takes the layer's form within 100 s at 100 Pa, and then can't return to the gas within a second. A form that loses an H to a metal, or an acidic one to a bare metallic nitride's N or a metal's adsorbed O (whose hop to the metal is assumed), stays instead unless it's over 0.2 eV uphill in free energy, with that H adsorbed or gone as H₂ at 0.1 Pa, and always where we lack the H's energy. The layer is then taken to be complete, unless heat removes one of its molecules, or takes one over the top of a scission on a metal (other than a β hydrogen's), within a second, which may only thin it, and the precursor then has no rate. Nor has it where a form that wouldn't last crosses such a top, or loses one of two fragments other than H, sooner than it returns to the gas. Otherwise, where no form stays the surface is taken to be clean, though a few molecules may still break there, and where only another form does, whose layer wasn't calculated, the precursor has no rate. A layer is full by our own cut-off on what a further molecule gains, and a missing molecule's site is as it was before the inhibitor came. Further bonds, cross-links and reactions of a molecule's leftover ligands are left out, and only a few sorts of loss were searched. A form that has given off a by-product is assumed not to return, though on a hydroxylated oxide it might, by taking a neighbouring OH's proton.", "the_inhibitor's_fate": {"Cu(111)": {"r²SCAN+rVV10": ["reacts too slowly to stay", "thins or decomposes", "thins or decomposes"], "rev-vdW-DF2": ["reacts too slowly to stay", "doesn't stay", "doesn't stay"], "optB88-vdW": ["reacts too slowly to stay", "reacts too slowly to stay", "doesn't stay"]}, "SiOCH": {"r²SCAN+rVV10": ["has no known fate (its layer's energies and a lone molecule's disagree)", "has no known fate (its layer's energies and a lone molecule's disagree)", "doesn't stay"], "rev-vdW-DF2": ["doesn't stay by the paths that were found", "has no known fate (its layer's energies and a lone molecule's disagree)", "doesn't stay"], "optB88-vdW": ["has no known fate (its layer's energies and a lone molecule's disagree)", "has no known fate (its layer's energies and a lone molecule's disagree)", "doesn't stay"], "HSE06-D3(BJ)": ["has no known fate (its layer's energies and a lone molecule's disagree)", "has no known fate (its layer's energies and a lone molecule's disagree)", "doesn't stay"], "ωB97M-V": ["has no known fate (its layer's energies and a lone molecule's disagree)", "has no known fate (its layer's energies and a lone molecule's disagree)", "doesn't stay"]}}, "log10_of_the_precursor's_uptake_on_Cu(111)_over_that_on_SiOCH": {"without the inhibitor": {"r²SCAN+rVV10": [10.9, "8.8 to 10.2", "5.8 to 11.0"], "rev-vdW-DF2": [6.0, "2.7 to 7.3", "0.8 to 8.3"], "optB88-vdW": ["3.1 to 5.0", "0.7 to 5.3", "-1.4 to 6.6"], "spread": [7.8, 8.1, 7.2]}}, "at_250_C": {"the inhibitor": "By r²SCAN+rVV10, on Cu(111) the inhibitor thins or decomposes, and on SiOCH it has no known fate (its layer's energies and a lone molecule's disagree). On Cu(111) the layer's form lasts only if the H that it loses is carried off. On Cu(111) heat removes a better-held molecule of the layer in about 10^-5 s (C₂H₅O* → C₂H₄O + H*, +1.2 eV). What that leaves can differ from the calculated gap. On Cu(111) H₂ removes a better-held molecule of the layer in about 10^0 s (C₂H₅O* + H₂ → EtOH + H*, +0.2 eV). What that leaves can differ from the calculated gap. On SiOCH the inhibitor would react in about 10^4.2 s, so a longer dose or a slightly lower barrier would leave some of it. By rev-vdW-DF2, on Cu(111) it doesn't stay. By optB88-vdW, on Cu(111) it reacts too slowly to stay.", "without the inhibitor": "By r²SCAN+rVV10, on Cu(111) the precursor is taken up by reacting (Ru(tmm)(CO)₃ → Ru(tmm)(CO)₂* + CO*), at very roughly 10^3 s⁻¹, or at about 10^4 s⁻¹ if the product of another path (Ru(tmm)(CO)₃ → Ru(CO)₃* + tmm*), which can fall back, is used up at once. On Cu(111) the top is approximate, so the rate is rough. On SiOCH the precursor is taken up by reacting (O–H* + Ru(tmm)(CO)₃ → O–Ru(CO)₃(tmm·H)*), at about 10^-6 s⁻¹. On SiOCH that reaction may have an easier way than the one that is given, so the rate may be too low. Its calculated uptake is at least tenfold faster on Cu(111) by r²SCAN+rVV10 and rev-vdW-DF2, but left undecided between the two by optB88-vdW."}}, "run_times": {"about": "Measured hours of all the calculations that this pair draws on, most of which other records share. A card is a GPU.", "programs": ["dft", "dft", "PET-MAD-S 1.6.0", "dft-python", "simple-dftd3 1.7"], "r²SCAN+rVV10": {"core_hours": 1522.99, "card_hours": 0.31}, "rev-vdW-DF2": {"core_hours": 197.06}, "optB88-vdW": {"core_hours": 184.62}, "HSE06-D3(BJ)": {"core_hours": 2.0, "card_hours": 0.11}, "ωB97M-V": {"core_hours": 4.62, "card_hours": 0.21}, "searches, and other runs": {"core_hours": 888.65, "card_hours": 0.27}}}